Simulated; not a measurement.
{"formula": "BaGa2SiS6", "space_group": "P1", "property": "electronic permittivity and Born charges", "method": {"name": "HSE06 perturbation theory, with the ions held, on the structure from r²SCAN", "program": "dft", "known_error": "In our tests of HSE06 on 19 crystals without moments, the electronic permittivity was typically 2% from the measured one, and at worst 35% too low."}, "notes": ["The indices and the reflectance, at normal incidence, hold well below the gap and above the vibrations, and the polarisability is by Clausius and Mossotti's relation. A single permittivity is a mean over directions, and the single index and the reflectance follow from the mean electronic permittivity. The principal indices are listed lowest first, and the birefringence is their spread.", "Tensors have x along a and y in the plane of a and b, and a Born tensor is that of the atom at its site's listed position, with a row for each direction of the field. An element's sites are numbered in the structure's order.", "The structure's stability wasn't tested in HSE06.", "The remaining notes are on the crystal's structure and ground state.", "The gap in r²SCAN is typically 20 to 30% too narrow, by our tests."], "values": {"electronic_permittivity": 4.93, "refractive_index": 2.22, "principal_refractive_indices": [2.2, 2.204, 2.257], "birefringence": 0.057, "reflectance_below_the_gap": 0.144, "electronic_polarisability_Å3_per_formula_unit": 31.5, "electronic_permittivity_tensor": [[4.88, 0.05, 0.05], [0.05, 4.98, 0.11], [0.05, 0.11, 4.93]], "born_charges_e": [{"site": "Ba", "mean": 3.0, "tensor": [[3.0, 0.04, 0.16], [-0.04, 2.99, 0.14], [0.13, 0.03, 3.01]]}, {"site": "Ga1", "mean": 2.58, "tensor": [[2.35, -0.08, 0.01], [0.33, 2.92, 0.46], [-0.14, -0.49, 2.46]]}, {"site": "Ga2", "mean": 2.62, "tensor": [[2.6, -0.21, -0.54], [0.16, 2.34, -0.17], [0.29, 0.46, 2.92]]}, {"site": "Si", "mean": 2.73, "tensor": [[2.98, 0.48, 0.63], [-0.54, 2.69, -0.27], [-0.19, 0.24, 2.51]]}, {"site": "S1", "mean": -1.84, "tensor": [[-2.2, -0.62, -0.38], [-0.41, -1.68, -0.24], [-0.38, -0.38, -1.63]]}, {"site": "S2", "mean": -1.83, "tensor": [[-1.38, -0.04, -0.25], [0.17, -2.39, -0.46], [-0.07, -0.44, -1.72]]}, {"site": "S3", "mean": -1.77, "tensor": [[-1.61, 0.38, -0.11], [0.4, -2.12, 0.45], [0.02, 0.35, -1.58]]}, {"site": "S4", "mean": -1.91, "tensor": [[-1.62, -0.15, -0.09], [-0.28, -1.52, -0.26], [-0.25, -0.14, -2.6]]}, {"site": "S5", "mean": -1.73, "tensor": [[-2.41, 0.27, 0.3], [0.33, -1.41, -0.09], [0.32, -0.13, -1.38]]}, {"site": "S6", "mean": -1.85, "tensor": [[-1.72, -0.05, 0.26], [-0.12, -1.84, 0.44], [0.29, 0.49, -2.0]]}]}, "structure": {"cell": {"a": 6.167, "b": 6.251, "c": 6.412, "alpha": 99.25, "beta": 104.03, "gamma": 98.06}, "sites": [["Ba", "1a", 0, 0, 0], ["Ga", "1a", 0.5269, 0.3882, 0.8246], ["Ga", "1a", 0.7881, 0.527, 0.418], ["Si", "1a", 0.3709, 0.8157, 0.5566], ["S", "1a", 0.1132, 0.5954, 0.2998], ["S", "1a", 0.2443, 0.1177, 0.5805], ["S", "1a", 0.4237, 0.7284, 0.8695], ["S", "1a", 0.5669, 0.2587, 0.1388], ["S", "1a", 0.6794, 0.8636, 0.4655], ["S", "1a", 0.8668, 0.4395, 0.7527]], "relaxed_in": "r²SCAN", "starting_structure": "a calculated one from the Materials Project"}, "ground_state": {"method": "r²SCAN", "program": "dft", "energy_above_hull_meV_per_atom": 0, "magnetic_order": "none"}, "run_times": {"this_property": ["HSE06 single point (10 atoms, 18 k-points): 13 s on 16 vCPUs (AMD EPYC).", "HSE06 DFPT permittivity and Born charges with their ground state (10 atoms, 18 k-points, further k-points of its own for the field's response): 74 s on 16 vCPUs (AMD EPYC).", "Together these used 23 vCPU-minutes."]}}